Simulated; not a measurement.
{"material": "GaN with Sc on 25% of the cation sites, with the dopants in quasi-random arrangement 4, stress-free", "wanted": "its permittivity, stiffness and piezoelectric constants", "series": ["GaN with 12 Sc on cation sites, in a cell of 48 formula units, stress-free: the dopants' arrangement changes", "GaN with n Sc on cation sites, in a cell of 48 formula units, with the dopants in quasi-random arrangement 4, stress-free: the number n changes"], "method": "Plane-wave PAW DFT in our DFT code, at 0 K, in a neutral periodic cell of 48 formula units, Ga36Sc12N48, with a smooth cutoff centred at 570 eV (510 in HSE06). Structures were searched with the learned potential PET-MAD, and relaxed on the forces of r²SCAN+rVV10. The cations are in one fixed quasi-random arrangement. The cell's a and c are relaxed, and it keeps its hexagonal shape. Values in r²SCAN, PBEsol, LDA and HSE06 are each relaxed again in that functional, on its own lattice. Gaps are between the last filled and the first empty level on four k-points that include Γ, after a search for lower electronic states. Optical permittivities and Born charges are by perturbation theory, on k-points that our DFT code refines. The ions' harmonic response, the stiffness and the Berry phases are by finite differences on a shifted 2×2×2 k-mesh, and in HSE06 on those four points.", "definitions": "Permittivities are relative and at fixed strain, stiffnesses are at fixed field, and piezoelectric constants are the proper ones. All are those of one domain, with no part from moving walls, hopping defects or a change of phase. Axis 3 is c, from a cation to the anion that it bonds along c, and the tensors are averaged about it. d33f = e33/C33 and e31f = e31 − e33·C13/C33 are a clamped film's, kt² = e33²/(e33² + ε₀·ε33·C33), and the sound speed is the longitudinal one at open circuit. The effective polar frequency is that at which one vibration with all the Born charges' strength would give the ions' part of the permittivity. The shifts are means along axis 3, for a field or a strain along it, and linearity is tested only there. Coordinations are Hoppe's effective ones.", "known_errors": ["Mean errors of r²SCAN+rVV10 against measurements at room temperature, with marks that were set beforehand: undoped wurtzites' stiffness, 5% on 15 values (mark 10%); undoped wurtzites' piezoelectric constants, 17% on 6 values (mark 20%); undoped wurtzites' static permittivity, 8% on 5 values (mark 15%); d33 in wurtzite alloys other than AlScN, 57% on 4 values (mark 30%), which misses; their gain in d33, 37% on 6 changes with doping (mark 50%); wurtzites' optical permittivity, 12% on 11 values (mark 10%) and 37% on 5 changes with doping (mark 50%), which misses.", "For GaN alone, the sizes were off by these amounts: static permittivity +0 to +1% (2 values); stiffness −2 to +5% (5 values); optical permittivity +1% (1 value).", "Most alloys' measured values are films' or resonators', and laboratories differ by up to about half, so that error may not all be the method's. Strained films, GaN's piezoelectric constants and hosts other than AlN, GaN and ZnO weren't checked against measurements.", "Against denser k-meshes, in three alloys, the semilocal permittivities, stiffnesses and e33 moved by 0.2% at most, and the shears' e by under 2%.", "In 8 polar cells VASP, along our DFT code's patterns of shifts, differed on average by 12.6% in the ions' part of ε33, 1.2% in e33 and 0.3% in C33.", "In 12 nitride alloys, the standard deviation between two or three quasi-random arrangements was 0 to 8% in e33, 1 to 12% in d33f and 0 to 5% in ε33."], "phases": {"wurtzite": {"static_permittivity_33": {"r²SCAN+rVV10": 12.29, "r²SCAN": 12.37, "PBEsol": 12.99, "LDA": 12.58, "HSE06": 11.95}, "static_permittivity_11": {"r²SCAN+rVV10": 10.37, "r²SCAN": 10.45, "PBEsol": 10.97, "LDA": 10.64, "HSE06": 10.04}, "optical_permittivity_33": {"r²SCAN+rVV10": 5.84, "r²SCAN": 5.82, "PBEsol": 6.35, "LDA": 6.23, "HSE06": 5.45}, "optical_permittivity_11": {"r²SCAN+rVV10": 5.67, "r²SCAN": 5.66, "PBEsol": 6.14, "LDA": 6.04, "HSE06": 5.3}, "e33_C_per_m2": {"r²SCAN+rVV10": 1.41, "r²SCAN": 1.32, "PBEsol": 1.36, "LDA": 1.45, "HSE06": 1.35}, "e31_C_per_m2": {"r²SCAN+rVV10": -0.52, "r²SCAN": -0.48, "PBEsol": -0.5, "LDA": -0.54, "HSE06": -0.49}, "e15_C_per_m2": {"r²SCAN+rVV10": -0.27, "r²SCAN": -0.25, "PBEsol": -0.27, "LDA": -0.29, "HSE06": -0.26}, "d33_pm_per_V": {"r²SCAN+rVV10": 8.1, "r²SCAN": 7.4, "PBEsol": 8.2, "LDA": 8.5, "HSE06": 7.4}, "d31_pm_per_V": {"r²SCAN+rVV10": -3.4, "r²SCAN": -3.1, "PBEsol": -3.4, "LDA": -3.6, "HSE06": -3.1}, "d15_pm_per_V": {"r²SCAN+rVV10": -3.4, "r²SCAN": -3.1, "PBEsol": -3.5, "LDA": -3.7, "HSE06": -3.0}, "d33f_pm_per_V": {"r²SCAN+rVV10": 5.14, "r²SCAN": 4.82, "PBEsol": 5.2, "LDA": 5.25, "HSE06": 4.86}, "e31f_C_per_m2": {"r²SCAN+rVV10": -1.14, "r²SCAN": -1.04, "PBEsol": -1.1, "LDA": -1.2, "HSE06": -1.06}, "thickness_coupling_kt2_percent": {"r²SCAN+rVV10": 6.2, "r²SCAN": 5.5, "PBEsol": 5.8, "LDA": 6.4, "HSE06": 5.9}, "C33_GPa": {"r²SCAN+rVV10": 275, "r²SCAN": 275, "PBEsol": 262, "LDA": 276, "HSE06": 278}, "C11_GPa": {"r²SCAN+rVV10": 302, "r²SCAN": 300, "PBEsol": 286, "LDA": 303, "HSE06": 307}, "C12_GPa": {"r²SCAN+rVV10": 142, "r²SCAN": 138, "PBEsol": 135, "LDA": 146, "HSE06": 139}, "C13_GPa": {"r²SCAN+rVV10": 120, "r²SCAN": 116, "PBEsol": 115, "LDA": 125, "HSE06": 117}, "C44_GPa": {"r²SCAN+rVV10": 81, "r²SCAN": 81, "PBEsol": 76, "LDA": 79, "HSE06": 85}, "sound_speed_along_c_km_per_s": {"r²SCAN+rVV10": 7.39, "r²SCAN": 7.39, "PBEsol": 7.2, "LDA": 7.32, "HSE06": 7.44}, "gap_eV": {"r²SCAN+rVV10": 2.85, "r²SCAN": 2.85, "PBEsol": 2.41, "LDA": 2.62, "HSE06": 3.65}, "lattice_constants_A": {"r²SCAN+rVV10": [3.266, 5.199], "r²SCAN": [3.272, 5.213], "PBEsol": [3.267, 5.204], "LDA": [3.238, 5.156], "HSE06": [3.272, 5.206]}, "what_explains_them_in_r²SCAN+rVV10": {"c_over_a": 1.592, "mean_u": 0.3829, "least_and_most_buckling_of_a_column_A": [0.48, 0.66], "volume_per_cation_site_A3": 24.01, "density_g_per_cm3": 5.362, "by_element": {"Ga": {"coordination": 4.0, "bond_A": 1.956, "bader_charge_e": 1.65, "born_charge_11_33_e": [2.69, 2.8], "shift_against_N_pm_per_MV_per_cm": 0.26, "shift_against_N_pm_per_percent_of_strain": 0.84}, "Sc": {"coordination": 4.0, "bond_A": 2.072, "bader_charge_e": 1.89, "born_charge_11_33_e": [3.03, 3.27], "shift_against_N_pm_per_MV_per_cm": 0.37, "shift_against_N_pm_per_percent_of_strain": 2.13}, "N": {"coordination": 3.9, "bond_A": 1.978, "bader_charge_e": -1.71, "born_charge_11_33_e": [-2.77, -2.92]}}, "largest_shear_stress_that_the_held_shape_leaves_GPa": 0.4, "effective_polar_frequency_11_33_per_cm": [544, 489], "ions'_part_of_the_permittivity_33": {"linear": 6.45, "between fields of ±1 MV/cm": 6.46}, "with_the_ions_clamped": {"e33_C_per_m2": -0.89, "C33_GPa": 382}, "ions'_part_of_e33_C_per_m2": {"linear": 2.3, "between strains of ±0.5%": 2.3}}}}, "changes": {"from": "GaN with Sc on 25% of the cation sites, stress-free", "the wurtzite phase's static permittivity along c": {"r²SCAN+rVV10": -0.21, "r²SCAN": -0.2, "PBEsol": -0.22, "LDA": -0.24, "HSE06": -0.18, "methods_agree_on_the_sign": "yes"}, "the wurtzite phase's e33, in C/m²": {"r²SCAN+rVV10": -0.11, "r²SCAN": -0.11, "PBEsol": -0.12, "LDA": -0.13, "HSE06": -0.1, "methods_agree_on_the_sign": "yes"}, "the wurtzite phase's d33 with its plane clamped, in pm/V": {"r²SCAN+rVV10": -0.5, "r²SCAN": -0.48, "PBEsol": -0.58, "LDA": -0.62, "HSE06": -0.47, "methods_agree_on_the_sign": "yes"}, "the wurtzite phase's thickness coupling kt², in %": {"r²SCAN+rVV10": -1.0, "r²SCAN": -0.9, "PBEsol": -1.0, "LDA": -1.1, "HSE06": -0.8, "methods_agree_on_the_sign": "yes"}, "the wurtzite phase's C33, in GPa": {"r²SCAN+rVV10": 6, "r²SCAN": 5, "PBEsol": 6, "LDA": 7, "HSE06": 5, "methods_agree_on_the_sign": "yes"}}, "r²SCAN+rVV10_structure_of_the_wurtzite_phase": {"cell_A": [[9.798, 0.0, 0.0], [0.0, 11.314, 0.0], [0.0, 0.0, 10.398]], "fractional_positions": {"Ga": "0.0007 0.0007 0.9985; 0.1603 0.2515 0.0031; 0.0042 0.1668 0.2490; 0.1667 0.4204 0.2521; 0.0008 0.9966 0.5024; 0.0037 0.1668 0.7521; 0.1636 0.4159 0.7509; 0.0002 0.4985 0.0005; 0.1613 0.7508 0.0011; 0.0044 0.6644 0.2507; 0.1666 0.9183 0.2524; 0.0036 0.5033 0.5009; 0.1656 0.7501 0.4993; 0.0026 0.6659 0.7506; 0.1616 0.9140 0.7483; 0.3296 0.1669 0.2525; 0.4915 0.4156 0.2561; 0.3313 0.9959 0.5054; 0.4945 0.2505 0.5043; 0.3263 0.1687 0.7497; 0.4954 0.4208 0.7479; 0.4991 0.7526 0.9971; 0.3286 0.6663 0.2529; 0.3286 0.5040 0.5028; 0.4972 0.7491 0.5046; 0.3300 0.6712 0.7492; 0.5016 0.9129 0.7534; 0.6724 0.9985 0.0008; 0.8421 0.2484 0.0002; 0.8430 0.4148 0.2514; 0.8402 0.2509 0.5016; 0.8414 0.4177 0.7508; 0.8388 0.7492 0.9970; 0.8371 0.7487 0.5046; 0.6676 0.6689 0.7520; 0.8364 0.9132 0.7544", "Sc": "0.1652 0.2504 0.4932; 0.3242 0.9981 0.9904; 0.4952 0.2504 0.9954; 0.3275 0.5064 0.9963; 0.4917 0.9148 0.2459; 0.6688 0.1752 0.2493; 0.6677 0.9956 0.4993; 0.6708 0.1676 0.7451; 0.6716 0.4990 0.9954; 0.6666 0.6634 0.2469; 0.8439 0.9135 0.2437; 0.6683 0.4968 0.4989", "N": "0.0127 0.0066 0.1850; 0.1670 0.2545 0.1958; 0.9919 0.1576 0.4365; 0.1665 0.4272 0.4393; 0.9989 0.0007 0.6912; 0.1645 0.2511 0.6920; 0.0018 0.1638 0.9400; 0.1570 0.4126 0.9383; 0.0034 0.5013 0.1891; 0.1660 0.7515 0.1914; 0.0005 0.6667 0.4400; 0.1662 0.9158 0.4422; 0.0024 0.5027 0.6892; 0.1647 0.7506 0.6870; 0.0012 0.6627 0.9387; 0.1508 0.9089 0.9340; 0.3217 0.0062 0.1891; 0.4873 0.2543 0.1943; 0.3404 0.1581 0.4416; 0.4865 0.4139 0.4449; 0.3321 0.9986 0.6973; 0.4893 0.2548 0.6942; 0.3185 0.1711 0.9356; 0.4973 0.4211 0.9336; 0.3309 0.5022 0.1967; 0.4893 0.7421 0.1835; 0.3324 0.6680 0.4423; 0.4897 0.9107 0.4458; 0.3287 0.5040 0.6935; 0.4990 0.7481 0.6931; 0.3299 0.6816 0.9353; 0.5089 0.9170 0.9427; 0.6683 0.0006 0.1924; 0.8487 0.2545 0.1869; 0.6670 0.1764 0.4537; 0.8479 0.4130 0.4390; 0.6688 0.9897 0.6976; 0.8471 0.2557 0.6886; 0.6770 0.1637 0.9473; 0.8447 0.4103 0.9373; 0.6669 0.4853 0.2002; 0.8442 0.7404 0.1828; 0.6669 0.6738 0.4472; 0.8438 0.9094 0.4430; 0.6693 0.5000 0.7013; 0.8366 0.7481 0.6940; 0.6683 0.6765 0.9408; 0.8370 0.9157 0.9447"}}, "run_times": ["one phase's search with PET-MAD, and its r²SCAN+rVV10 relaxations in our DFT code, 2 runs (96 atoms): 144 to 217 s each on 8 vCPUs (AMD EPYC).", "r²SCAN+rVV10 relaxations and responses to fields and strains, for 1 phase, in our DFT code (96 atoms): 142 s on one H200.", "the phases relaxed again in r²SCAN, in our DFT code, with steps from PET-MAD (96 atoms): 78 s on 8 vCPUs (Intel Xeon).", "r²SCAN relaxations and responses to fields and strains, for 1 phase, in our DFT code (96 atoms): 81 s on one H200.", "the phases relaxed again in PBEsol, in our DFT code, with steps from PET-MAD (96 atoms): 48 s on 8 vCPUs (Intel Xeon).", "PBEsol relaxations and responses to fields and strains, for 1 phase, in our DFT code (96 atoms): 85 s on one H200.", "the phases relaxed again in LDA, in our DFT code, with steps from PET-MAD (96 atoms): 57 s on 8 vCPUs (AMD EPYC).", "LDA relaxations and responses to fields and strains, for 1 phase, in our DFT code (96 atoms): 73 s on one H200.", "HSE06 relaxations and responses to fields and strains, for 1 phase, in our DFT code (96 atoms): 202 s on one H200."]}